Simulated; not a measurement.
{"material": "amorphous SiO₂/largely crystalline HfO₂ with an oxide layer of Ho, at 3.6×10¹⁴ cations/cm²", "family": "thinner and thicker dipole layers between amorphous silica and largely crystalline hafnia", "design": {"dopant": "Ho", "codopant": null, "share": 50, "cations": 4}, "added_cations_1e14_per_cm2": {"Ho": 3.63}, "method": "Learned potentials made this structure. NEP89 quenched the two films, and PET-MAD relaxed them, and then, with every mass set to 25 u, melted the middle of the stack at 5000 K, held it at 3200 K for 4.5 ps, cooled it to 1400 K in 9 ps and then to 100 K, and relaxed it. r²SCAN in our DFT code at 500 eV (PAW, Γ point, dipole correction) then relaxed it for up to 12 steps, towards 0.12 eV/Å. Atoms tagged 0 stayed where the potentials put them, and those tagged 2 moved as one body. The undoped stacks' and crystalline oxides' values were calculated beforehand in our DFT code, with the same PAW files. A threshold shift is the vacuum step of a blank, which is the same stack with a layer of HfO₂, less this stack's. The learned potential is poor for open 4f shells, so it melted Y in place of Ho, and only the DFT relaxation tells the two apart. There Ho is trivalent, with its 4f electrons held in the core, so their levels are left out of the gap. The blank's layer has as many cations as this one. What HSE06 adds to the blank is taken from a blank with eight. No cell was tested for whether bonds still join the silica to the hafnia.", "check_against_measurements": "At this dose the method failed its check. With La, Al and Y, mean shifts from the blank were 0.165 V off, where predicting no shift gives 0.166, though the three came out in the measured order. From the stack with no layer, which wasn't the check's zero, they were 0.05 V off. The measured values were interpolated or scaled from other doses, and the other elements and quantities are unchecked at this one. No measured shift was compared for Ho.", "limits": "There is no silicon channel, gate metal or fixed charge, and the layer was put at the interface by hand. The potentials have no explicit long-range electrostatics. PET-MAD's energies favour large dipoles more than r²SCAN's do, so it probably exaggerates differences between layers. The slab's free faces can set its gap. The melt's height is fixed by an assumed volume for each oxide, which the added thickness mostly repeats.", "note": "This is one small glass. Its step scatters from glass to glass by 0.6 to 1.2 V, depending on the layer, so only the mean of many is a prediction. A state's shares are as our DFT code divides it among the atoms, and another division would give other shares.", "caution": "Some of these results are doubtful; see the notes after them.", "zero_of_the_shifts": "The blank only adds HfO₂ to HfO₂, which should shift nothing, yet its vacuum step lies 0.21 ± 0.05 V from that of the stack with no layer, for an unknown cause. So the zero of these shifts is unsure by about that much, and those from the blank were mostly more negative than the measured ones. This layer's mean shift is negative from the blank and positive from the stack with no layer, so the calculation doesn't show which way it moves a threshold.", "threshold_shift_of_all_cells_V": {"mean": -0.063, "standard_error": 0.062, "cells": 128, "mean_from_the_stack_with_no_layer": 0.15}, "r2SCAN": {"vacuum_step_hafnia_less_silica_eV": -2.493, "slab_gap_eV": 3.633, "highest_filled_state_shares": {"O": 0.95, "Si": 0.03, "Hf": 0.01, "Ho": 0.01}, "lowest_empty_state_shares": {"O": 0.39, "Si": 0.0, "Hf": 0.61, "Ho": 0.0}, "threshold_shift_V": 0.656, "largest_force_left_eV_per_angstrom": 0.179, "dopants": {"Ho": {"effective_coordination_number": 5.58, "oxygen_bond_angstrom": 2.25, "share_of_its_oxygens_on_Si": 0.45, "share_of_its_oxygens_on_Hf": 0.65}}, "Si_O_Si_bridges": 42, "oxygens_on_one_Si": 12, "O_O_bonds": 0}, "structure_from_the_learned_potentials": {"cell_angstrom": [10.5, 10.5, 28.0], "elements": "O Si Si O O Si Si O O Si O O O O O O Si Si O O O O O Si O O O O O Si O O Si Si Si O O O O O Si O Si O O Si O Si O O O O O O Si Si Si O Si O Si O O O O O Si Si Si O O O O O O O Hf O O Hf Hf O Hf O Hf O O Hf O O O Hf O O Hf O Hf O O Hf O O O O Hf O O O Hf Hf O O O Hf O Hf O Hf O O O Hf O Hf O Hf O O O Hf O O Hf O O Hf O Hf O O O Hf O O O O Ho Ho O O Ho O Ho O", "tags": "0111011010010010000011001111000001011000110100110100011000110100110110001221211212112121121222211112112222122112222121112112211212111221221121221111111111", "positions_angstrom": [[3.617, 1.126, 7.488], [9.334, 3.519, 11.8], [8.081, 0.23, 11.845], [8.552, 1.102, 10.526], [2.63, 7.328, 5.662], [5.985, 6.998, 12.945], [1.362, 1.567, 10.986], [6.095, 4.151, 5.898], [7.579, 7.414, 13.138], [1.507, 3.139, 6.284], [9.418, 0.23, 6.115], [1.674, 8.157, 10.042], [2.141, 4.634, 6.045], [0.182, 6.115, 6.107], [6.068, 2.848, 10.274], [10.441, 2.784, 5.952], [6.279, 2.517, 6.089], [1.749, 6.162, 6.438], [7.219, 9.412, 6.967], [8.988, 1.961, 8.038], [4.982, 8.073, 13.583], [9.037, 0.417, 13.141], [2.459, 2.173, 5.388], [8.832, 9.543, 7.068], [7.806, 3.051, 12.245], [4.204, 8.945, 10.788], [8.404, 6.564, 10.889], [0.514, 5.946, 10.746], [9.32, 8.074, 6.672], [2.61, 7.685, 8.757], [4.846, 8.746, 6.428], [6.202, 2.205, 7.688], [6.778, 5.261, 6.889], [8.557, 7.807, 11.895], [9.443, 6.507, 7.043], [0.489, 0.856, 9.815], [6.566, 0.804, 12.065], [1.699, 2.822, 7.879], [9.465, 6.393, 8.675], [7.808, 2.2, 5.637], [0.384, 8.198, 15.525], [5.664, 6.833, 11.31], [3.26, 8.761, 6.205], [10.174, 8.053, 12.059], [5.09, 1.649, 5.372], [9.194, 1.832, 6.413], [2.682, 1.988, 10.09], [1.017, 7.369, 11.342], [9.324, 9.931, 8.567], [9.224, 4.137, 10.283], [3.969, 6.852, 9.071], [2.619, 8.9, 7.682], [6.53, 4.688, 8.389], [2.138, 0.862, 12.298], [6.341, 2.406, 11.81], [3.077, 2.262, 8.515], [6.088, 8.315, 7.334], [6.265, 6.781, 6.844], [9.535, 5.72, 10.12], [0.22, 2.512, 11.762], [3.602, 1.123, 5.857], [4.976, 2.663, 12.693], [8.343, 5.433, 6.544], [1.749, 6.509, 8.045], [7.972, 9.205, 11.339], [2.113, 7.313, 12.492], [5.746, 3.326, 8.766], [9.47, 0.894, 9.224], [4.994, 7.733, 10.112], [5.972, 8.356, 8.967], [3.092, 10.142, 5.355], [4.138, 3.494, 8.615], [1.132, 9.42, 14.778], [0.321, 7.954, 20.622], [0.37, 9.705, 22.577], [9.536, 0.807, 16.736], [1.735, 9.703, 21.102], [1.622, 6.276, 18.878], [3.606, 0.054, 14.709], [6.984, 2.696, 21.12], [0.132, 7.941, 18.605], [5.573, 0.951, 20.632], [8.216, 2.642, 16.713], [6.967, 0.955, 16.929], [9.576, 4.447, 22.212], [3.109, 5.44, 15.046], [8.428, 9.701, 22.642], [0.108, 4.614, 18.564], [1.233, 4.535, 16.873], [8.095, 4.446, 20.834], [9.441, 8.543, 16.129], [6.984, 6.197, 21.12], [3.171, 9.701, 22.636], [8.43, 6.2, 22.642], [1.735, 2.702, 21.099], [4.101, 5.003, 17.301], [2.478, 6.265, 16.74], [9.374, 3.11, 18.197], [6.592, 4.053, 16.623], [6.987, 9.698, 21.116], [1.464, 9.717, 19.022], [9.435, 9.603, 18.689], [5.614, 2.696, 22.593], [5.569, 4.446, 20.634], [1.734, 6.203, 21.102], [2.85, 7.954, 20.818], [6.848, 2.716, 19.004], [8.099, 7.948, 20.829], [9.574, 7.949, 22.212], [5.647, 4.319, 18.466], [4.276, 2.844, 15.319], [5.57, 7.942, 20.633], [8.429, 2.696, 22.645], [9.576, 0.95, 22.211], [5.615, 6.195, 22.593], [0.36, 0.821, 18.45], [0.319, 4.452, 20.62], [5.638, 1.045, 18.518], [4.354, 10.184, 17.764], [6.261, 6.226, 18.882], [0.371, 2.702, 22.578], [3.467, 1.813, 13.738], [6.766, 8.276, 16.86], [4.317, 4.45, 22.214], [5.614, 9.699, 22.583], [4.971, 4.692, 15.267], [1.392, 8.2, 16.928], [2.853, 0.951, 20.816], [9.46, 3.01, 15.255], [4.318, 7.95, 22.214], [9.551, 6.283, 18.409], [3.866, 7.775, 17.064], [8.104, 9.706, 17.187], [2.848, 4.455, 20.818], [0.37, 6.2, 22.578], [2.955, 9.711, 16.443], [0.324, 0.956, 20.62], [4.319, 0.949, 22.213], [1.778, 0.795, 16.914], [1.387, 2.64, 18.918], [8.101, 0.949, 20.825], [5.526, 8.049, 18.284], [3.172, 2.702, 22.629], [3.172, 6.204, 22.633], [4.371, 2.595, 18.361], [6.711, 9.713, 18.976], [0.567, 4.545, 14.499], [10.495, 1.022, 14.544], [5.8, 5.572, 13.756], [1.749, 2.569, 14.531], [3.331, 9.022, 12.69], [0.695, 6.65, 15.222], [2.694, 2.844, 16.991], [9.784, 4.589, 12.899]]}, "structure_after_r2SCAN": {"cell_angstrom": [10.5, 10.5, 28.0], "elements": "O Si Si O O Si Si O O Si O O O O O O Si Si O O O O O Si O O O O O Si O O Si Si Si O O O O O Si O Si O O Si O Si O O O O O O Si Si Si O Si O Si O O O O O Si Si Si O O O O O O O Hf O O Hf Hf O Hf O Hf O O Hf O O O Hf O O Hf O Hf O O Hf O O O O Hf O O O Hf Hf O O O Hf O Hf O Hf O O O Hf O Hf O Hf O O O Hf O O Hf O O Hf O Hf O O O Hf O O O O Ho Ho O O Ho O Ho O", "tags": "0111011010010010000011001111000001011000110100110100011000110100110110001221211212112121121222211112112222122112222121112112211212111221221121221111111111", "positions_angstrom": [[3.617, 1.126, 7.488], [9.455, 3.514, 11.765], [8.098, 0.16, 11.743], [8.547, 1.12, 10.487], [2.63, 7.328, 5.662], [6.078, 6.963, 12.818], [1.423, 1.467, 10.935], [6.095, 4.151, 5.898], [7.597, 7.584, 13.036], [1.507, 3.139, 6.284], [9.418, 0.23, 6.115], [1.689, 8.145, 10.049], [2.141, 4.634, 6.045], [0.182, 6.115, 6.107], [6.128, 2.855, 10.262], [10.441, 2.784, 5.952], [6.279, 2.517, 6.089], [1.749, 6.162, 6.438], [7.219, 9.412, 6.967], [8.988, 1.961, 8.038], [4.912, 7.787, 13.53], [9.087, 0.285, 13.0], [2.459, 2.173, 5.388], [8.832, 9.543, 7.068], [7.964, 3.021, 12.261], [4.211, 8.925, 10.801], [8.42, 6.437, 10.895], [0.555, 5.827, 10.567], [9.32, 8.074, 6.672], [2.61, 7.685, 8.757], [4.846, 8.746, 6.428], [6.202, 2.205, 7.688], [6.778, 5.261, 6.889], [8.59, 7.779, 11.769], [9.443, 6.507, 7.043], [0.489, 0.883, 9.769], [6.596, 0.821, 12.036], [1.699, 2.822, 7.879], [9.465, 6.393, 8.675], [7.808, 2.2, 5.637], [0.719, 7.934, 14.925], [5.741, 6.827, 11.203], [3.26, 8.761, 6.205], [10.214, 7.94, 11.935], [5.09, 1.649, 5.372], [9.194, 1.832, 6.413], [2.736, 1.961, 10.098], [1.032, 7.21, 11.234], [9.324, 9.931, 8.567], [9.285, 4.018, 10.214], [3.969, 6.852, 9.071], [2.619, 8.9, 7.682], [6.53, 4.688, 8.389], [2.118, 0.611, 12.166], [6.529, 2.443, 11.754], [3.077, 2.262, 8.515], [6.088, 8.315, 7.334], [6.265, 6.781, 6.844], [9.534, 5.62, 10.06], [0.35, 2.451, 11.832], [3.602, 1.123, 5.857], [5.272, 2.887, 12.743], [8.343, 5.433, 6.544], [1.749, 6.509, 8.045], [8.033, 9.169, 11.135], [2.148, 6.958, 12.333], [5.746, 3.326, 8.766], [9.466, 0.898, 9.19], [4.996, 7.733, 10.081], [5.972, 8.356, 8.967], [3.092, 10.142, 5.355], [4.138, 3.494, 8.615], [1.171, 9.184, 14.054], [0.82, 7.839, 19.905], [0.869, 9.59, 21.86], [9.891, 0.594, 16.047], [2.235, 9.589, 20.385], [2.042, 6.107, 18.155], [3.746, -0.288, 14.449], [7.484, 2.582, 20.404], [0.491, 7.782, 17.866], [6.072, 0.837, 19.915], [8.653, 2.432, 16.055], [7.354, 0.793, 16.227], [10.075, 4.333, 21.496], [3.474, 4.964, 14.411], [8.928, 9.586, 21.926], [0.52, 4.438, 17.894], [1.632, 4.363, 16.234], [8.595, 4.332, 20.117], [9.902, 8.166, 15.847], [7.484, 6.083, 20.403], [3.67, 9.587, 21.92], [8.929, 6.086, 21.925], [2.234, 2.588, 20.383], [4.526, 4.771, 16.616], [2.938, 6.054, 16.071], [9.917, 2.766, 17.556], [7.005, 3.791, 15.906], [7.487, 9.584, 20.399], [1.998, 9.589, 18.228], [9.906, 9.52, 18.081], [6.114, 2.582, 21.876], [6.068, 4.332, 19.917], [2.234, 6.089, 20.385], [3.35, 7.839, 20.101], [7.366, 2.593, 18.275], [8.598, 7.834, 20.112], [10.074, 7.835, 21.495], [6.114, 4.191, 17.741], [4.719, 2.231, 15.093], [6.069, 7.828, 19.917], [8.928, 2.582, 21.929], [10.076, 0.835, 21.494], [6.114, 6.08, 21.876], [0.67, 0.779, 17.764], [0.818, 4.337, 19.904], [6.08, 0.959, 17.828], [4.802, 9.947, 17.447], [6.749, 6.085, 18.186], [0.871, 2.588, 21.861], [3.839, 1.464, 13.504], [7.128, 8.189, 16.159], [4.817, 4.336, 21.498], [6.113, 9.584, 21.866], [5.342, 4.187, 14.53], [1.839, 8.004, 16.234], [3.352, 0.836, 20.099], [9.981, 2.848, 14.702], [4.817, 7.835, 21.498], [9.947, 6.092, 17.851], [4.244, 7.571, 16.645], [8.493, 9.558, 16.566], [3.348, 4.341, 20.102], [0.87, 6.086, 21.862], [3.245, 9.547, 16.342], [0.823, 0.842, 19.904], [4.818, 0.835, 21.496], [2.071, 0.75, 16.317], [1.854, 2.557, 18.301], [8.601, 0.834, 20.109], [5.975, 7.918, 17.646], [3.671, 2.587, 21.912], [3.671, 6.089, 21.917], [4.821, 2.491, 17.856], [7.244, 9.604, 18.289], [1.102, 4.347, 13.904], [10.91, 0.857, 13.953], [6.216, 5.465, 13.424], [2.25, 2.392, 14.141], [3.242, 8.742, 12.645], [1.1, 6.385, 14.719], [3.104, 2.733, 16.475], [9.925, 4.689, 12.713]]}, "notes_on_the_results": {"known_limit": "Where our DFT code holds a lanthanide's 4f shell in the core, it uses pslibrary's PAW files with an added f projector. That projector was set by agreement with VASP, so a repeat in VASP isn't wholly independent. "}, "run_times": ["melt and quench of 2 cells with the learned potential PET-MAD, 64 runs (154 atoms): 1,901 to 5,498 s each on 4 vCPUs (AMD EPYC, Intel Xeon).", "r²SCAN relaxation in our DFT code, 128 runs (154 atoms): 103 to 530 s each on 16 vCPUs (AMD EPYC, Intel Xeon).", "HSE06 single point in our DFT code, 4 runs (154 atoms): 610 to 1,066 s each on 16 vCPUs (AMD EPYC, Intel Xeon)."]}